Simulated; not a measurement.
{"formula": "RbPaF6", "space_group": "Cmme", "property": "Seebeck coefficient against doping and temperature", "of": {"carriers": "holes"}, "method": {"name": "Boltzmann equation at a constant relaxation time, on r²SCAN's bands with spin–orbit coupling and without rVV10", "program": "The DFT code and BoltzTraP2 26.3.1", "known_error": "In our only tests with gaps over 1 eV in r²SCAN, on three oxides and TiCoSb, whose gaps reach 2.2 eV, it fell short of all 14 measured coefficients, typically by a third."}, "notes": ["BoltzTraP2 interpolated the bands from 68 k-points that symmetry leaves distinct, and misses further points near the edges by about 2 meV.", "Each mass is that of one parabolic band with as many holes and the same conductivity or Seebeck coefficient.", "The values without an axis are for grains of all orientations side by side.", "While one sign of carrier conducts, the coefficient depends on how the relaxation time changes with energy, and not on its length. The second set of values has scattering in proportion to the density of states, which in doped crystals missed measurements by more, nearly always falling short, and sometimes had the wrong sign.", "Doping only moves the Fermi level in the static crystal's bands, which is crude at 10²¹ per cm³. Phonon drag and polarons are left out, and whether the crystal can be so doped or so heated isn't calculated.", "The remaining notes are on the crystal's structure and ground state.", "Few compounds of Pa have been made, so a missing competing phase is likelier than usual.", "Where empty 5f levels set the gap, that in r²SCAN+rVV10 can be far narrower than a hybrid functional's, and we haven't tested it against measurement.", "With spin–orbit coupling a gap in r²SCAN+rVV10 is usually too narrow, so it needn't be nearer the real one than the gap without."], "caution": "Some of these results are doubtful; see the notes after them.", "values": {"net_doping_per_cm3": [1e+18, 1e+19, 1e+20, 1e+21], "seebeck_coefficient_microvolt_per_K": {"300 K": [776, 577, 379, 183], "600 K": [831, 633, 435, 236], "900 K": [869, 671, 473, 275]}, "seebeck_coefficient_with_scattering_by_density_of_states_microvolt_per_K": {"300 K": [743, 545, 348, 164], "600 K": [839, 641, 443, 249], "900 K": [875, 676, 478, 281]}, "seebeck_coefficient_by_axis_microvolt_per_K": {"a": {"300 K": [800, 602, 404, 212], "600 K": [869, 671, 473, 276], "900 K": [922, 724, 526, 330]}, "b": {"300 K": [784, 586, 387, 190], "600 K": [834, 635, 437, 238], "900 K": [864, 666, 467, 268]}, "c": {"300 K": [735, 536, 338, 138], "600 K": [780, 582, 383, 181], "900 K": [811, 613, 414, 214]}}, "conductivity_over_relaxation_time_1e18_per_ohm_m_s": {"300 K": [0.0016, 0.016, 0.16, 1.4], "600 K": [0.001, 0.01, 0.099, 0.93], "900 K": [0.00078, 0.0078, 0.078, 0.75]}, "conductivity_over_relaxation_time_by_axis_1e18_per_ohm_m_s": {"a": {"300 K": [0.00059, 0.0059, 0.059, 0.54], "600 K": [0.00047, 0.0047, 0.047, 0.46], "900 K": [0.00046, 0.0046, 0.046, 0.46]}, "b": {"300 K": [0.0032, 0.032, 0.32, 2.9], "600 K": [0.0021, 0.021, 0.21, 2.0], "900 K": [0.0016, 0.016, 0.16, 1.6]}, "c": {"300 K": [0.001, 0.01, 0.099, 0.79], "600 K": [0.00043, 0.0043, 0.043, 0.37], "900 K": [0.00026, 0.0026, 0.026, 0.23]}}, "fermi_level_below_the_valence_band_top_eV": {"300 K": [-0.18, -0.12, -0.06, 0.0], "600 K": [-0.42, -0.3, -0.18, -0.05], "900 K": [-0.66, -0.48, -0.31, -0.12]}, "conductivity_mass_in_electron_masses": {"300 K": [18, 18, 18, 20], "600 K": [28, 28, 28, 30], "900 K": [36, 36, 36, 38]}, "seebeck_mass_in_electron_masses": {"300 K": [8.9, 8.9, 8.8, 8.3], "600 K": [6.8, 6.8, 6.8, 6.5], "900 K": [6.1, 6.1, 6.1, 6.0]}, "highest_power_factor_over_relaxation_time_1e10_W_per_m_K2_s": {"300 K": 4.7, "600 K": 5.2, "900 K": 5.7}, "doping_at_that_power_factor_per_cm3": {"300 K": 9e+20, "600 K": 1e+21, "900 K": 1e+21}, "seebeck_coefficient_at_that_power_factor_microvolt_per_K": {"300 K": 190, "600 K": 236, "900 K": 275}, "gap_of_these_bands_eV": 4.41}, "structure": {"cell": {"a": 7.912, "b": 10.804, "c": 6.902}, "sites": [["Rb", "4g", 0, 0.25, 0.4826], ["Pa", "4e", 0.25, 0.25, 0], ["F", "8m", 0, 0.1406, 0.0379], ["F", "16o", 0.2239, 0.1341, 0.7552]], "relaxed_in": "r²SCAN+rVV10", "starting_structure": "a calculated one from the Materials Project"}, "ground_state": {"method": "r²SCAN+rVV10", "program": "dft", "energy_above_hull_meV_per_atom": 123, "magnetic_order": "none"}, "notes_on_the_results": {"notes": ["The holes are so heavy that they may hop rather than move in bands, which the calculation assumes.", "The bands have a gap of 4.41 eV, against a gap of 4.59 eV without spin–orbit coupling. r²SCAN puts empty f bands too low and filled ones too high, so these results would be unreliable if the narrow f bands of Pa lay near a band edge, which this calculation doesn't tell.", "Within 0.3 eV of their top, the valence bands have maxima at the zone-boundary point k = (0, 1, 0) (one valley), at the zone-boundary point k = (0.5, 0.5, 0) (one valley, 0.07 eV lower), at a point near k = (0, 0.3, 0.15) (2 valleys, 0.24 eV lower) and at Γ (one valley, 0.28 eV lower). Here k is in the reciprocal axes of the conventional cell. Valleys with a barrier of under 15 meV between them count as one.", "The highest power factor is sought among the dopings of 10¹⁷ to 10²¹ per cm³ that give the coefficient the carriers' own sign, and leave the Fermi level within 0.5 eV of the gap. At 600 and 900 K it is still rising at one of those limits.", "The remaining notes are on the crystal's structure and ground state.", "The crystal lies 123 meV per atom above another structure of this formula, one from our own calculations in space group Cmme too but with its atoms arranged differently."]}, "run_times": {"this_property": ["r²SCAN single point, 2 runs (16 atoms): 17 s (36 k-points) and 31 s (144 k-points) on 4 vCPUs (AMD EPYC).", "r²SCAN single point with band energies (16 atoms, 36 k-points, bands at 56 k-points): 11 s on 16 vCPUs (AMD EPYC).", "r²SCAN single point with band energies (16 atoms, 36 k-points, bands at 16 k-points): 14 s on 4 vCPUs (AMD EPYC).", "r²SCAN+SOC single point with band energies, 2 runs (16 atoms, 36 k-points): 13 s (bands at 32 k-points) and 20 s (bands at 68 k-points) on 16 vCPUs (AMD EPYC).", "BoltzTraP2, band interpolation and Boltzmann transport (16 atoms, 26 bands, 68 irreducible k-points): 5 s on 4 vCPUs (AMD EPYC).", "BoltzTraP2, band interpolation and search for valleys (16 atoms, 26 bands, 68 irreducible k-points): 2 s on 4 vCPUs (AMD EPYC).", "Together these used 16 vCPU-minutes."]}}